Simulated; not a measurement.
{"formula": "K2CaV2O7", "space_group": "P-1", "property": "orbital make-up of the electronic states", "method": {"name": "r²SCAN, with Löwdin's projections of the states", "program": "our DFT code", "known_error": "In our tests on 61 crystals, our DFT code and VASP agreed within 0.05 eV on a centre and 1 point on a share nine times in ten, but another choice of orbitals often changes a share by 10 to 60% of itself, and typically moves a centre by 0.1 eV, or by 0.3 for an early metal's d and 0.7 for a metal's p."}, "notes": ["Our DFT code projects the states on free atoms' orbitals, made orthogonal by Löwdin's method, and our own script averages over energy, so counts and shares are approximate.", "A shell's centre is the mean energy of the middle 80% of its filled states, over all its element's atoms, and its marks are the means around their 10% and 90% points. Its count includes its share of the bonds, so a formally empty shell has one too.", "What a shell has below the lowest energy that is counted, as in the 2s bands of N, O and F, is left out, so its count can be short.", "Energies are from the valence-band top, and states are counted down to −12 eV, or −17 for K 3p. A shell may have gaps between its marks, so its centre is a mean and needn't be a level. Weight in a distant band can pull a mark far out, and the centre too.", "The shares of the highest filled and the lowest empty state are means over any states that are degenerate with them. Those within 0.3 eV can differ, since a flatter band nearby can outweigh that state.", "The rest of the states lies in shells that aren't named, such as most elements' outer s, or in no orbital, as between the atoms. Most metals' empty p shells aren't projected on, so their neighbours' counts and shares take in part of that weight.", "The empty d shell of Ca is projected on for the shares, and not for the counts.", "The d shell of Ca is wide enough to take in part of the neighbours' states, so its weight in the filled states can be too high.", "The remaining notes are on the crystal's structure and ground state.", "In a chromate or an alkali metal's vanadate, the gap in r²SCAN can be too wide, as four were by 15 to 23% in our tests."], "structure": {"cell": {"a": 5.799, "b": 7.148, "c": 10.433, "alpha": 99.64, "beta": 105.84, "gamma": 106.34}, "sites": [["K", "2i", 0.0775, 0.2225, 0.448], ["K", "2i", 0.3701, 0.109, 0.2112], ["Ca", "2i", 0.2792, 0.2718, 0.858], ["V", "2i", 0.1253, 0.7172, 0.8966], ["V", "2i", 0.2985, 0.7003, 0.3602], ["O", "2i", 0.0248, 0.7535, 0.0309], ["O", "2i", 0.0984, 0.8343, 0.3336], ["O", "2i", 0.1356, 0.442, 0.2535], ["O", "2i", 0.2211, 0.9373, 0.8557], ["O", "2i", 0.3724, 0.6859, 0.5232], ["O", "2i", 0.3732, 0.6266, 0.9287], ["O", "2i", 0.4379, 0.1969, 0.679]], "relaxed_in": "r²SCAN", "starting_structure": "a calculated one from the Materials Cloud three-dimensional crystals database, as copied in the data set Massive Atomic Diversity"}, "values": {"filled_shells": {"K 3p": {"electrons_per_atom": 6.0, "centre_eV": -11.21, "lower_mark_eV": -11.4, "upper_mark_eV": -11.1}, "V 3d": {"electrons_per_atom": 3.0, "centre_eV": -2.8, "lower_mark_eV": -3.7, "upper_mark_eV": -1.9}, "O 2p": {"electrons_per_atom": 4.9, "centre_eV": -1.74, "lower_mark_eV": -3.3, "upper_mark_eV": -0.3}}, "shares_within_0.3_eV_of_the_valence_band_top_percent": {"O 2p": 98, "the rest": 2}, "shares_within_0.3_eV_of_the_conduction_band_bottom_percent": {"V 3d": 70, "O 2p": 25, "Ca 3d": 2, "the rest": 4}, "shares_of_the_highest_filled_state_percent": {"O 2p": 98, "the rest": 1}, "shares_of_the_lowest_empty_state_percent": {"V 3d": 71, "O 2p": 21, "Ca 3d": 4, "the rest": 4}}, "ground_state": {"method": "r²SCAN", "program": "our DFT code", "energy_above_hull_meV_per_atom": 0, "magnetic_order": "none"}, "notes_on_the_results": {"notes": ["The highest energy at which K 3p holds most of the states is −11.08 eV, and the next band begins 7.00 eV above that."]}, "run_times": {"this_property": ["Our DFT code, r²SCAN single point with density of states, 2 runs (24 atoms, 60 k-points, 594-point k-mesh for the density of states): 87 to 98 s each on 16 vCPUs (AMD EPYC).", "Of these, the runs added for the analysis of the shells (methods run: r²SCAN) used 26 vCPU-minutes.", "Of these, the runs added for the analysis of the band edges (methods run: r²SCAN) used 23 vCPU-minutes.", "A calculation may also rest on runs that weren't added for it."]}}